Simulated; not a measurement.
{"formula": "Hg2Cd2ZnSe5", "space_group": "I-4m2", "property": "surface energy and band edges", "of": {"face": "(0 0 1)", "terminations": ["half a plane of Hg, with Se at 1.59 Å and Hg at 3.18 Å beneath it as cut", "half a plane of Hg, with Se at 1.60 Å and Cd at 3.16 Å beneath it as cut"]}, "method": {"name": "r²SCAN+rVV10 on a slab, with HSE06 for the band edges that are marked so", "program": "dft", "known_error": "In our tests on ten faces, ionisation energies were on average 0.4 eV off in HSE06 and 0.8 in r²SCAN, and up to 1.1 and 1.7 too low (MgO), and seven faces' affinities 0.3 and 0.4 eV off on average, and up to 0.9 and 1.2; the surface energy is untested."}, "notes": ["The cut leaves half of one plane on each side, and a face that ends in a whole plane can have very different values.", "The cut breaks 11.1 Hg–Se (2.65 Å) bonds per nm², for the two new faces together.", "The slab's two sides differ, so its energy and stress are their means, and any pair of numbers is in the order of the terminations.", "The slab is bare and stoichiometric. A learned potential (PET-OMat) chose its cut and starting positions, from which r²SCAN+rVV10 relaxed it, with its middle held. A reconstruction may have been missed.", "The values leave out spin–orbit coupling."], "caution": "Some of these results are doubtful; see the notes after them.", "values": {"mean_surface_energy_J_per_m2": 0.25, "ionisation_energy_eV": [5.38, 5.42], "electron_affinity_eV": [5.09, 5.13], "ionisation_energy_hse06_eV": [5.61, 5.66], "electron_affinity_hse06_eV": [4.83, 4.88], "mean_tensile_surface_stress_averaged_over_directions_N_per_m": 0.3, "outer_atoms_move_out_from_slab_middle_A": [{"Hg": -1.35}, {"Hg": -1.34}]}, "structure": {"cell": {"a": 4.239, "c": 30.427}, "sites": [["Hg", "4e", 0, 0, 0.1977], ["Cd", "4e", 0, 0, 0.406], ["Zn", "2a", 0, 0, 0], ["Se", "2c", 0, 0.5, 0.25], ["Se", "4f", 0, 0.5, 0.0424], ["Se", "4f", 0, 0.5, 0.6452]], "relaxed_in": "r²SCAN+rVV10", "starting_structure": "a calculated one, made by putting other elements into a structure from the Materials Project or the Crystallography Open Database and relaxing it with the learned potential PET-OMat", "slab": {"atoms": 40, "thickness_A": 30.4, "surface_cell": {"a": 6.0, "b": 6.0, "gamma": 90.0}}}, "ground_state": {"method": "r²SCAN+rVV10", "program": "dft", "energy_above_hull_meV_per_atom": 23, "magnetic_order": "none"}, "notes_on_the_results": {"notes": ["Relaxing moves Hg atoms by up to 1.3 Å, so the values are of a face that has rearranged, and may no longer end as it was cut.", "The remaining notes are on the crystal's structure and ground state.", "In r²SCAN+rVV10, a gap as narrow as this crystal's is often half the real one, or less."]}, "run_times": {"this_property": ["The learned potential PET-OMat, first guess at the structure, which DFT may not use (10 atoms): 8 s on 4 vCPUs (AMD EPYC).", "The learned potential PET-OMat, screening and relaxations of candidate slabs, 3 runs (at most 128 atoms): from 46 s (1 face) to 5.5 min (14 faces) on 16 vCPUs (AMD EPYC), summing to 7.1 min.", "r²SCAN+rVV10 single point, 13 runs: from 14 s (10 atoms, 112 k-points) to 1.8 min (80 atoms, 10 k-points, cell with vacuum) on 16 vCPUs (AMD EPYC), summing to 11 min.", "r²SCAN+rVV10 single point, 2 runs: 26 s (20 atoms, 9 k-points, cell with vacuum) and 49 s (10 atoms, 160 k-points) on 4 vCPUs (AMD EPYC).", "r²SCAN+rVV10 relaxation in a fixed cell, 6 runs (cell with vacuum): from 58 s (40 atoms, 16 k-points, 4 steps) to 4.6 min (80 atoms, 8 k-points, 7 steps) on 16 vCPUs, summing to 12 min.", "r²SCAN+rVV10 single point with band energies, 3 runs (cell with vacuum): from 93 s (40 atoms, 25 k-points, bands at 38 k-points) to 4.5 min (80 atoms, 10 k-points, bands at 13 k-points) on 16 vCPUs (AMD EPYC), summing to 9.9 min.", "r²SCAN+rVV10 single point with band energies (10 atoms, 81 k-points, bands at 1 k-point): 15 s on 4 vCPUs (AMD EPYC).", "HSE06 single point (10 atoms, 81 k-points): 27 s on 16 vCPUs (AMD EPYC).", "HSE06 single point with band energies (10 atoms, 81 k-points, bands at 3 k-points): 97 s on 16 vCPUs (Intel Xeon).", "HSE06 single point, 3 runs (cell with vacuum): from 66 s (20 atoms, 9 k-points) to 4.4 min (50 atoms, 4 k-points) on 16 vCPUs (AMD EPYC), summing to 9.5 min.", "Together these used 14 vCPU-hours.", "These runs were for 3 cuts of its faces together."]}}